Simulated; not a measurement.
{"formula": "TiS2", "space_group": "P-3m1", "property": "point defect", "of": {"defect": "Cr on Ti's site"}, "method": {"name": "HSE06 supercell at one k-point, with the atoms held where r²SCAN+rVV10 left them after a search in PBEsol, and corrected for its size", "program": "VASP 6.6.1, with our DFT code for the band gap and the permittivities, and pydefect 0.10.1 for the correction", "known_error": "Twelve levels of V to Ni in five semiconductors, none an oxide or halide, lay 0.2 eV too near the valence band on average and up to 0.75."}, "notes": ["Charges from +2 to −4 were calculated, in a supercell of 54 atoms whose images lie 10.2 Å apart. There, at one mean-value k-point, away from Γ, VASP relaxed 34 defect structures with PBEsol, and then, with r²SCAN+rVV10, the best at each charge that the defect held. A relaxation stops, often at its first step in the second functional, once it is predicted to gain under 4 meV more in the first or 8 meV in the second, and that gain is counted. One that runs out of steps may have up to 50 meV left. The size correction (after Kumagai and Oba) uses a static permittivity of 9 to 163 by axis.", "Where Cr has a partly filled d or f shell, its levels are less sure, since its structures and spins are r²SCAN's, and a hybrid too can misplace such a shell.", "Only the nearest neighbours are listed, so longer bonds may be left out."], "caution": "Some of these results are doubtful; see the notes after them.", "values": {"host_band_gap_eV": 0.62, "stable_charges": [0, -1], "further_charges_may_be_stable": true, "transition_levels": [{"charges": "0/-1", "above_valence_band_eV": null, "below_conduction_band_eV": null}]}, "structure": {"cell": {"a": 3.411, "c": 5.74}, "sites": [["Ti", "1a", 0, 0, 0], ["S", "2d", "1/3", "2/3", 0.2448]], "relaxed_in": "r²SCAN+rVV10", "starting_structure": "a measured one from the Crystallography Open Database"}, "ground_state": {"method": "r²SCAN+rVV10", "program": "our DFT code", "energy_above_hull_meV_per_atom": 0, "magnetic_order": "none"}, "notes_on_the_results": {"notes": ["VASP then ran HSE06 on two of the defect's structures and on the perfect cell, with the atoms held. Those are the states that were stable in r²SCAN or might become so, and the hybrid hasn't tested any other charge. The valence-band top is the perfect cell's highest level, moved by r²SCAN's step from its k-point to the true top, and the gap of 0.6 eV is HSE06's by our DFT code.", "As the Fermi level rises through the gap, the defect's charge goes from 0 to −1. (0/−1) isn't settled: at a charge of 0, a further hole may well be held like the one before it, but this method can't show by how much. It isn't known whether the defect can turn positive.", "Counting from the valence-band top, the study from r²SCAN+rVV10's energies, in the same gap, has (0/−1) not settled.", "At a charge of −1, with three unpaired electrons and 90% of the atoms' spin on one Cr, it has 6 S at 2.41 Å, where Ti had 6 S at 2.42 Å.", "These further numbers aren't settled. By HSE06's own states, at 0 and −1, (0/−1) lies 0.19 eV inside the valence band. The energy of so spread a hole depends on the cell. At its one k-point, the perfect crystal's highest filled level lies 0.41 eV below the valence-band top, and the hole gains up to 0.13 eV by exchange with itself.", "The remaining notes are on the crystal's structure and ground state.", "In r²SCAN+rVV10, a gap as narrow as this crystal's is often half the real one, or less."]}, "run_times": {"this_property": ["Our DFT code, r²SCAN single point, 2 runs (3 atoms): 4 s (196 k-points) and 5 s (847 k-points) on 4 vCPUs (AMD EPYC).", "Our DFT code, r²SCAN single point with band energies, 4 runs (3 atoms): from 4 s (450 k-points, bands at 6 k-points) to 6 s (450 k-points, bands at 232 k-points) on 4 vCPUs (AMD EPYC), summing to 20 s.", "Our DFT code, HSE06 single point with band energies (3 atoms, 288 k-points, bands at 3 k-points): 19 s on 16 vCPUs (AMD EPYC).", "Our DFT code, HSE06 single point (3 atoms, 288 k-points): 8 s on 16 vCPUs (AMD EPYC).", "Our DFT code, r²SCAN DFPT Γ-point phonons, permittivity and Born charges with their ground state (3 atoms, 847 k-points, 1,372-point k-mesh for the density and further k-points of its own for the field's response): 27 s on 16 vCPUs (AMD EPYC).", "pydefect, finite-size charge corrections, 33 runs: 2 to 4 s each on 4 vCPUs, summing to 1.8 min.", "Its runs, timed or not, include those on the perfect crystal, and the semilocal search for the defect's structures."]}}